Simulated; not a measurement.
{"formula": "Cs2CeCo2O6", "space_group": "R-3m", "property": "refractive index and optical absorption", "method": {"name": "r²SCAN+U by independent particles, moved to HSE06's gap, without excitons, local fields, phonons or spin–orbit coupling", "program": "dft", "known_error": "We have no test on magnets, and in our tests on 54 other crystals with direct gaps over 1.2 eV, it missed the refractive index measured below the gap by 3% on average."}, "notes": ["In a magnet one shift for all transitions is crude, and those within an ion's own shell, which colour many such crystals, are missing. r²SCAN+U misplaces the f levels of Ce, so the transitions from or to them are unreliable.", "The onsets share the error of HSE06's gap. In our tests on 44 magnetic insulators of 3d metals, HSE06 missed the measured gap, mostly an edge of absorption, by 0.7 eV on average, and was usually too wide.", "The remaining notes are on the crystal's structure and ground state.", "In our tests on oxides, the gap in r²SCAN with a U missed measured ones by 0.5 eV on average, and was about as often too wide as too narrow.", "r²SCAN+U can choose the wrong magnetic order, or give one to a crystal that really has none."], "caution": "Some of these results are doubtful; see the notes after them.", "structure": {"cell": {"a": 6.178, "c": 19.101}, "sites": [["Cs", "6c", 0, 0, 0.2118], ["Ce", "3a", 0, 0, 0], ["Co", "6c", 0, 0, 0.4049], ["O", "18h", 0.1649, 0.8351, 0.5956]], "relaxed_in": "r²SCAN+U (U = 1 eV on Ce and 2.3 eV on Co)", "starting_structure": "a calculated one from the Alexandria database"}, "values": {"refractive_index_at_long_wavelengths": 1.98, "electronic_permittivity": 3.92, "refractive_index_at_589_nm": 2.07, "refractive_index_at_589_nm_by_polarisation": {"across c": 2.18, "along c": 1.85}, "birefringence_at_long_wavelengths": 0.266, "birefringence_at_589_nm": 0.331, "abbe_number": 13, "onset_of_direct_absorption_at_1_per_μm_eV": 3.34, "onset_above_band_gap_eV": 0.03, "onset_of_direct_absorption_at_10_per_μm_eV": 3.56, "direct_absorption_at_589_nm_per_μm": 0, "efficiency_of_an_ideal_solar_cell_0.5_μm_thick_by_direct_absorption_percent": 2.0}, "ground_state": {"method": "r²SCAN+U", "program": "dft", "energy_above_hull_meV_per_atom": 94, "magnetic_order": "antiferromagnetic"}, "notes_on_the_results": {"notes": ["Every transition is moved up by 1.27 eV, which makes the least direct gap 3.33 eV, as in HSE06. The band gap in HSE06 is 3.31 eV, and without phonons nothing is absorbed between the two.", "The transition across r²SCAN+U's least direct gap is forbidden or nearly so: its Kane energy 2|p|²/m is under 0.01 eV. The first transition at that point whose mean Kane energy is 1 eV or more lies 1.74 eV higher.", "Some polarisation reaches 1 per μm at 3.33 eV, and at 3.53 eV all of them do, a spread of 0.20 eV. By axis, it is first reached at 3.33 eV across c and 3.51 eV along c.", "Up to 10 eV, the mean ε₂, smoothed by 0.1 eV, has peaks of 3.1 at 4.2 eV, 5.2 at 5.3 eV, 1.8 at 7.5 eV and 2.7 at 8.3 eV.", "The order of its spins splits polarisations that the given structure makes alike, so the spread of the onsets is unsure, and the birefringence may owe something to that order."]}, "run_times": {"this_property": ["HSE06 single point with band energies (22 atoms, 24 k-points, bands at 5 k-points, spin-polarised): 7.4 min on 16 vCPUs (AMD EPYC).", "r²SCAN+U single point with independent-particle optics, 2 runs (22 atoms, 100 k-points, spin-polarised): 86 s (1 k-point for the optics, 79 empty bands) and 39 min (126 empty bands, k·p interpolation between the k-points) on 16 vCPUs (Intel Xeon).", "Together these used 13 vCPU-hours."]}}